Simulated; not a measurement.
{"formula": "PbHF3", "space_group": "P2_1/m", "property": "effective masses", "method": {"name": "r²SCAN without spin–orbit coupling or phonons, as the bare bands' conductivity masses, averaged over each edge's carriers at 300 K", "program": "The DFT code and BoltzTraP2 26.3.1", "known_error": "Without spin–orbit coupling, masses in compounds of Tl, Pb, Bi, Po or At can be far off, and in our tests on two lead chalcogenides were about four times the measured ones or more."}, "notes": ["A carrier's mass is the harmonic mean over directions.", "The distance to the next band is the least at one k-point, among the states within 0.1 eV of the edge.", "Spin–orbit coupling on its heavy atoms can change the masses markedly.", "Coordinates of k are in the reciprocal axes of the conventional cell.", "The remaining notes are on the crystal's structure and ground state.", "Without spin–orbit coupling, the gap in r²SCAN of a halide of Tl or Pb is typically about 10% too narrow.", "With spin–orbit coupling a gap in r²SCAN is usually too narrow, so it needn't be nearer the real one than the gap without."], "structure": {"cell": {"a": 4.946, "b": 4.041, "c": 6.444, "beta": 103.66}, "sites": [["Pb", "2e", 0.18, 0.25, 0.2977], ["H", "2e", 0.3576, 0.25, 0.8572], ["F", "2e", 0.1127, 0.25, 0.8784], ["F", "2e", 0.563, 0.25, 0.8425], ["F", "2e", 0.7581, 0.25, 0.449]], "relaxed_in": "r²SCAN", "starting_structure": "a calculated one from the Open Quantum Materials Database"}, "values": {"electron_mass_mₑ": 1.1, "electron_masses_by_direction_mₑ": {"along b": 0.94, "at 7° from a": 0.95, "at 7° from the normal to the ab plane": 1.5}, "electron_density_of_states_mass_mₑ": 1.6, "effective_density_of_conduction_states_at_300_K_per_cm3": 5e+19, "conduction_bottom_at": "near k = (0.45, 0, −0.37)", "distance_to_the_next_conduction_band_eV": 0.13, "hole_mass_mₑ": 2.1, "hole_masses_by_direction_mₑ": {"along a": 1.2, "along b": 2.4, "normal to the ab plane": 4.6}, "hole_density_of_states_mass_mₑ": 3.5, "effective_density_of_valence_states_at_300_K_per_cm3": 1.7e+20, "valence_top_at": "near k = (0.5, 0.42, 0)", "distance_to_the_next_valence_band_eV": 0.0}, "ground_state": {"method": "r²SCAN", "program": "dft", "energy_above_hull_meV_per_atom": 0, "magnetic_order": "none"}, "run_times": {"this_property": ["r²SCAN single point with band energies, 2 runs (10 atoms, 72 k-points): 8 s (bands at 2 k-points) and 11 s (bands at 124 k-points) on 4 vCPUs (Intel Xeon).", "r²SCAN single point with band energies, 4 runs (10 atoms, 72 k-points): from 7 s (bands at 250 k-points) to 11 s (bands at 278 k-points) on 16 vCPUs (Intel Xeon), summing to 33 s.", "BoltzTraP2, band interpolation and Boltzmann transport (10 atoms, 4 bands, 612 irreducible k-points): 8 s on 4 vCPUs (AMD EPYC).", "Together these used 11 vCPU-minutes."]}}